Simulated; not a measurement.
{"formula": "DyAgTe2", "space_group": "P-42_1m", "property": "refractive index and optical absorption", "method": {"name": "r²SCAN+rVV10 by independent particles, moved to HSE06's gap, without excitons, local fields, phonons or spin–orbit coupling", "program": "our DFT code"}, "notes": ["If p, d or f levels of Te form a band edge, spin–orbit coupling mixes them, which can brighten a weak or forbidden transition, though not one that parity forbids, and can shrink the spread between polarisations. The 4f electrons of Dy are held in the core, so every transition from or to them is missing, and the real crystal can absorb light below these onsets.", "The onsets share the error of HSE06's gap. In our tests on 80 compounds of Cu or Ag, HSE06 missed the measured gap by 0.35 eV on average, and was usually too narrow.", "Coordinates of k are in the reciprocal axes of the conventional cell.", "The remaining notes are on the crystal's structure and ground state.", "Dy is calculated as trivalent, with its 4f electrons held in the core, so their moment and levels are left out. Its PAW file is pslibrary's, regenerated with an added f projector that was set by agreement with VASP.", "r²SCAN+rVV10 puts Cu's and Ag's filled d levels too high, so such a compound's gap is typically 0.6 to 1.1 eV too narrow, and can close.", "The ground state's values with spin–orbit coupling are our DFT code's without it, plus the changes that VASP finds in r²SCAN, since our DFT code can't add it with our PAW files that hold 4f electrons in the core."], "caution": "Some of these results are doubtful; see the notes after them.", "structure": {"cell": {"a": 7.088, "c": 4.623}, "sites": [["Ag", "2a", 0, 0, 0], ["Dy", "2c", 0, 0.5, 0.1953], ["Te", "4e", 0.203, 0.703, 0.7096]], "relaxed_in": "r²SCAN+rVV10", "starting_structure": "a calculated one from the Materials Project"}, "values": {"refractive_index_at_long_wavelengths": 3.09, "electronic_permittivity": 9.52, "refractive_index_at_589_nm": 3.76, "refractive_index_at_589_nm_by_polarisation": {"across c": 3.79, "along c": 3.71}, "birefringence_at_long_wavelengths": 0.088, "birefringence_at_589_nm": 0.083, "abbe_number": null, "onset_of_direct_absorption_at_1_per_μm_eV": 1.92, "onset_above_band_gap_eV": 0.5, "onset_of_direct_absorption_at_10_per_μm_eV": 2.54, "direct_absorption_at_589_nm_per_μm": 2.8, "efficiency_of_an_ideal_solar_cell_0.5_μm_thick_by_direct_absorption_percent": 19.5}, "ground_state": {"method": "r²SCAN+rVV10", "program": "our DFT code", "energy_above_hull_meV_per_atom": 0, "magnetic_order_without_4f_moments": "none"}, "notes_on_the_results": {"notes": ["Every transition is moved up by 0.37 eV, which makes the least direct gap 1.46 eV, as in HSE06. The band gap in HSE06 is 1.42 eV, and without phonons nothing is absorbed between the two.", "The transition across r²SCAN+rVV10's least direct gap, at a point near k = (0, 0, 0.03), is forbidden or nearly so: its Kane energy 2|p|²/m is under 0.01 eV. The first transition at that point whose mean Kane energy is 1 eV or more lies 0.50 eV higher.", "Direct absorption that is under 1 per μm, but can still matter in a thick piece, begins at the least direct gap of 1.46 eV.", "Some polarisation reaches 1 per μm at 1.80 eV, and at 2.07 eV all of them do, a spread of 0.27 eV. By axis, it is first reached at 2.07 eV across c and 1.80 eV along c.", "Up to 8 eV, the mean ε₂, smoothed, has peaks of 14 at 2.8 eV and 13 at 3.5 eV.", "Light of 589 nm lies above the direct gap, so the index there is the real part of a complex one, which we haven't tested and which can change fast with the wavelength. The mean index rises by 1.5355 from 656 to 486 nm, for an Abbe number of 1.8, which doesn't count, since the crystal absorbs at or near those wavelengths.", "Sunlight (AM1.5G) offers 32.0 mA/cm² above the band gap of 1.42 eV, of which a film 500 nm thick on a mirror, with no reflection at its front, absorbs 19.1. With only the radiative loss of a perfect absorber with that gap, a film's efficiency would be 19.5%.", "Spin–orbit coupling, which is left out, narrows the least direct gap by an estimated 0.07 eV, and may move the onsets by as much.", "The remaining notes are on the crystal's structure and ground state.", "Learned potentials relaxed some other structures of this formula and put them higher, and DFT didn't calculate them, so one may still be lower."], "on_the_method": {"known_error": "We have no test with 4f electrons held in the core, and in our tests on 54 other crystals with direct gaps over 1.2 eV, it missed the refractive index measured below the gap by 3% on average."}}, "run_times": {"this_property": ["Our DFT code, HSE06 single point with band energies (8 atoms, 64 k-points, bands at 3 k-points): 2.1 min on 16 vCPUs (Intel Xeon).", "Our DFT code, r²SCAN+rVV10 single point with independent-particle optics, 2 runs (8 atoms, 72 k-points): 25 s (1 k-point for the optics, 24 empty bands) and 2.8 min (52 empty bands) on 4 vCPUs (AMD EPYC).", "Together these used 46 vCPU-minutes."]}}